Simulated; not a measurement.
{"step": "CCCC* → 2 C2*", "face": "Al₃Ti(110)", "about": "Part of a survey of atoms and small clusters of C, B, Si and P, some with N or O, which a precursor or co-reactant might leave in the thermal atomic layer deposition of Al3Ti on itself. The slab was cut from the crystal at rev-vdW-DF2's lattice (a = 3.833, c = 8.610 Å), and is 8.1 Å thick, with its lowest 57% of atoms held and Al outermost. In rev-vdW-DF2 it had the lowest surface energy of 23 endings of 9 low-index faces that aren't polar, each in its smallest cell, at chemical potentials midway between those of the film's equilibria with its two neighbouring solids. In rev-vdW-DF2's tests of this slab with Cl, CO and an adatom, a finer k-mesh than the energies' moved an energy of adsorption by up to 0.03 eV (1.9%), a wider cell (where the site was the same) by 0.007 eV (0.5%), and more held layers by 0.07 eV (4.5%), where the percentages are of those energies' mean size.", "method": "Plane-wave PAW DFT in our DFT code. rev-vdW-DF2 made the structures and vibrations, from starts that learned potentials proposed, and r²SCAN+rVV10, optB88-vdW and RPBE are single points on those structures. optB88-vdW is close kin to rev-vdW-DF2, so their agreement shows little, and RPBE has no dispersion, so it binds large fragments too weakly. A star marks what is adsorbed. Each fragment is alone in its cell on a clean face, where a film that grows is crowded and rough. Energies are electronic, with no zero-point energy unless they say so. The slab is Al66Ti18, with its lowest 48 atoms held, in a cell of 1.40 nm² by 22.5 Å, with a dipole correction. Its k-mesh is 2×2 shifted for structures and 3×3 shifted for energies, which are extrapolated from a Gaussian smearing of 0.2 eV. Each energy had a search for lower electronic states. rev-vdW-DF2's also tested for a magnet, and the other methods have spin only where it found one. Wavenumbers are with the slab held still, so by the reduced mass the stretch of a bond to one of its atoms is too low, by up to about half where that atom is much the lighter. Reactants and products are each at their lowest found, and apart, from runs that aren't among those timed here. Atoms count as bonded within 1.22 times the sum of their covalent radii plus 0.1 Å, and hollows of different stacking aren't told apart.", "search": "The learned potential PET-MAD began 18 scans and 40 guesses with the bonds half made, and refined the lowest, which it also tried at 24 other places. Another learned potential climbed from 32 copies of the lowest tops. DFT tried 2 of the lowest paths, and a lower one may exist. Moves between sites and conformers are taken to be faster than the step. One calculator jumped between all these structures, which is the likely cause of any warning on its trajectory's energy.", "known_errors": ["Against 15 barriers of small molecules on Ru, Rh, Ir and NiAl, derived from measurements (three are those of functionals that match molecular beams, one of them RPBE), the mean absolute error was 0.41 eV (46% of the mean size) in rev-vdW-DF2, 0.50 (55%) in r²SCAN+rVV10, 0.35 (39%) in optB88-vdW and 0.16 (18%) in RPBE. On average rev-vdW-DF2 put the 7 from the gas 0.56 eV (77%) too low, the 5 splittings on the surface 0.29 eV (31%) too low and the 3 recombinations 0.28 eV (22%) too high. In rev-vdW-DF2, 29 differences between them of over 0.2 eV (0.87 on average) were 58% off, and 86% had the right sign. So rev-vdW-DF2 missed our pass mark (0.2 eV and 25%, with differences under 50% off and 85% right in sign). RPBE met it. Trends between faces are barely tested. No measured case had a halogen, a precursor or a large ligand, or was on Mo or a silicide.", "No measured case had B, Si, P, a bare cluster or a C–C scission, and the error in an energy of formation grows with each atom.", "A random 162 steps were searched again on PET-MAD alone, about three times as hard and from another seed. In rev-vdW-DF2 its top was over 0.1 eV lower (about 14% of a typical barrier) in 24, and that much higher in 11. Only 10 of the lower ones were converged saddles that lead to the products, and those were at most 0.5 eV lower.", "As a test of the program alone, VASP made r²SCAN+rVV10 single points on the same structures for 1099 steps of smaller fragments without spin. Its barriers differed from our DFT code's by a mean 0.004 eV (0.6% of their mean size), and by at most 0.03."], "outcome": "The top is a saddle that was converged on DFT's forces, with a negative curvature along its mode. DFT relaxations from its two sides gave the structures before and after it. Those could stop at 0.05 eV/Å, so either may be a shelf and no true minimum.", "top_above_the_reactants_eV": {"rev-vdW-DF2": 0.86, "r²SCAN+rVV10": 0.83, "optB88-vdW": 0.82, "RPBE": 0.86, "range": "0.04 eV, 5% of their mean size (0.04 eV without RPBE)"}, "reaction_energy_eV": {"rev-vdW-DF2": 0.28, "r²SCAN+rVV10": 0.2, "optB88-vdW": 0.28, "RPBE": 0.03, "range": "0.25 eV, 127% of their mean size (0.08 eV without RPBE)", "signs": "too near zero to tell"}, "rates": {"about": "By transition-state theory, at kT/h over the highest in free energy of the top and the two sides, with no tunnelling, diffusion or count of equivalent paths. Where two fragments meet, a constant is per site, and is to be multiplied by both coverages. The adsorbate's atoms vibrate harmonically on a rigid slab, with imaginary modes and those under 50 cm⁻¹ raised to that, which understates the entropy of what is loosely bound.", "°C": [200, 300, 400], "forward": {"rev-vdW-DF2_zero_point_change_to_the_top_eV": -0.05, "rev-vdW-DF2_prefactor_over_the_top_at_300_°C_per_s": "1.9e+13", "log10_rate_constant_per_s": {"rev-vdW-DF2": [4.6, 6.2, 7.3], "r²SCAN+rVV10": [4.8, 6.4, 7.5], "optB88-vdW": [4.9, 6.5, 7.5], "RPBE": [4.6, 6.2, 7.3], "range": [0.3, 0.3, 0.2], "range_without_RPBE": [0.3, 0.3, 0.2]}}, "backward": {"rev-vdW-DF2_zero_point_change_to_the_top_eV": 0.05, "rev-vdW-DF2_prefactor_over_the_top_at_300_°C_per_s": "4.7e+12", "log10_rate_constant_per_s": {"rev-vdW-DF2": [6.1, 7.2, 8.0], "r²SCAN+rVV10": [5.4, 6.7, 7.6], "optB88-vdW": [6.3, 7.4, 8.2], "RPBE": [3.4, 5.0, 6.2], "range": [2.9, 2.4, 2.0], "range_without_RPBE": [0.9, 0.7, 0.6]}}}, "in_rev-vdW-DF2": {"apart": {"CCCC*": "C to 2 Al and 1 Ti (×2); C to 1 Al and 1 Ti (×2)", "C2*": "C to 2 Al and 1 Ti (×2)"}, "along_the_path": {"before": {"eV_against_the_top_on_the_structures_mesh": -0.84, "parting_C2–C3_Å": 1.45, "bonded": "C to 2 Al and 1 Ti (×2); C to 1 Al and 1 Ti (×2)"}, "top": {"eV_against_the_top_on_the_structures_mesh": 0.0, "parting_C2–C3_Å": 2.07, "bonded": "C to 2 Al and 1 Ti (×2); C to 1 Al and 1 Ti (×2)"}, "after": {"eV_against_the_top_on_the_structures_mesh": -0.49, "parting_C2–C3_Å": 2.96, "bonded": "C to 2 Al and 1 Ti (×4)"}}, "at_the_top": {"bonds_to_the_slab_Å": {"C1–Al(s)": [1.92, 2.09], "C1–Ti(s)": [2.31], "C2–Al(s)": [1.94], "C2–Ti(s)": [2.27], "C3–Al(s)": [1.95], "C3–Ti(s)": [2.27], "C4–Al(s)": [1.92, 2.09], "C4–Ti(s)": [2.31]}, "own_bonds_Å": {"C1–C2": 1.32, "C3–C4": 1.32}, "bader_charge_e": -4.56, "bader_charges_e": {"C1": -1.38, "C2": -0.9, "C3": -0.9, "C4": -1.38}, "work_function_eV": {"clean": 4.3, "with_it": 4.35}, "d_band_centre_of_the_bonded_atoms_when_clean_eV": 1.23, "largest_move_of_a_slab_atom_Å": 0.43, "wavenumbers_cm-1": "423i 233 280 299 383 420 459 469 541 620 1461 1523", "structure_Å": "C1 0.00 0.00 0.36; C2 0.48 -1.21 0.59; C3 2.55 -1.21 0.59; C4 3.02 0.00 0.36; Ti(s) 1.51 -0.53 -1.31; Al(s) -1.30 -0.55 -1.18; Al(s) 0.12 1.90 0.15; Al(s) 0.09 -3.08 0.22; Al(s) 2.94 -3.08 0.22; Al(s) 4.32 -0.55 -1.18; Al(s) 2.90 1.91 0.16"}}, "run_times": ["a search for a fragment's poses with the learned potential PET-MAD (88 atoms): 559 s on 16 vCPUs (AMD EPYC).", "a search for a step's saddles with the learned potential PET-MAD (88 atoms): 455 s on 16 vCPUs (AMD EPYC).", "rev-vdW-DF2 search for a saddle and its ends in our DFT code, with the learned potential PET-MAD choosing the steps (88 atoms): 482 s on 16 vCPUs (AMD EPYC).", "rev-vdW-DF2 relaxation of a slab in our DFT code (84 atoms): 22 s on 16 vCPUs (AMD EPYC).", "rev-vdW-DF2 single point on a slab in our DFT code, with a search for lower electronic states, 3 runs (84 to 88 atoms): 23 to 408 s each on 16 vCPUs (AMD EPYC, Intel Xeon).", "r²SCAN+rVV10 single point on a slab in our DFT code, with a search for lower electronic states, 2 runs (84 to 88 atoms): 110 to 119 s each on 16 vCPUs (AMD EPYC, Intel Xeon).", "optB88-vdW single point on a slab in our DFT code, with a search for lower electronic states, 2 runs (84 to 88 atoms): 32 to 43 s each on 16 vCPUs (AMD EPYC).", "RPBE single point on a slab in our DFT code, with a search for lower electronic states, 2 runs (84 to 88 atoms): 31 to 42 s each on 16 vCPUs (AMD EPYC, Intel Xeon).", "searches for saddles and their ends with a learned potential, and not DFT (88 atoms): 18 s on one shared H100.", "rev-vdW-DF2 force constants of an adsorbate by finite differences in our DFT code (88 atoms): 562 s on 16 vCPUs (Intel Xeon)."]}